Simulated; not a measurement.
{"formula": "Cd3TeSe2", "space_group": "Fdd2", "property": "effective masses", "method": {"name": "r²SCAN+rVV10 without spin–orbit coupling or phonons, as the bare bands' conductivity masses, averaged over each edge's carriers at 300 K", "program": "The DFT code and BoltzTraP2 26.3.1", "known_error": "In our tests against HSE06 with spin–orbit coupling, r²SCAN's mean masses were 8% off for the electrons of 12 semiconductors and 13% off for the holes of nine, which were mostly too light."}, "notes": ["A carrier's mass is the harmonic mean over directions.", "The distance to the next band is the least at one k-point, among the states within 0.1 eV of the edge.", "Spin–orbit coupling on its heavy atoms can change the masses markedly.", "The remaining notes are on the crystal's structure and ground state.", "Without spin–orbit coupling, a narrow gap in r²SCAN+rVV10 of a compound of Sb, Te, Hg or Tl can be too wide as well as too narrow.", "With spin–orbit coupling a gap in r²SCAN+rVV10 is usually too narrow, so it needn't be nearer the real one than the gap without."], "caution": "The crystal's structure or ground state is in some doubt; see the notes after the results.", "values": {"electron_mass_mₑ": 0.1, "electron_masses_by_direction_mₑ": {"along c": 0.099, "along a": 0.1, "along b": 0.1}, "electron_density_of_states_mass_mₑ": 0.094, "effective_density_of_conduction_states_at_300_K_per_cm3": 7.2e+17, "conduction_bottom_at": "Γ", "distance_to_the_next_conduction_band_eV": 1.76, "hole_mass_mₑ": 0.73, "hole_masses_by_direction_mₑ": {"along a": 0.56, "along c": 0.74, "along b": 1.0}, "hole_density_of_states_mass_mₑ": 1.3, "effective_density_of_valence_states_at_300_K_per_cm3": 3.6e+19, "valence_top_at": "Γ", "distance_to_the_next_valence_band_eV": 0.0}, "structure": {"cell": {"a": 8.821, "b": 26.462, "c": 12.468}, "sites": [["Cd", "16b", 0.0005, 0.2442, 0], ["Cd", "16b", 0.0106, 0.0804, 0.5064], ["Cd", "16b", 0.0111, 0.418, 0.5096], ["Te", "16b", 0.0012, 0.3309, 0.1297], ["Se", "8a", 0, 0, 0.1314], ["Se", "8a", 0, 0, 0.6313], ["Se", "16b", 0.0002, 0.1649, 0.13]], "relaxed_in": "r²SCAN+rVV10", "starting_structure": "a calculated one from the Alexandria database"}, "ground_state": {"method": "r²SCAN+rVV10", "program": "dft", "energy_above_hull_meV_per_atom": 8, "magnetic_order": "none"}, "notes_on_the_results": {"notes": ["The remaining notes are on the crystal's structure and ground state.", "The ground state's band edges weren't searched for again with spin–orbit coupling, so its gap with that may be too wide."]}, "run_times": {"this_property": ["r²SCAN+rVV10 single point with band energies, 6 runs (24 atoms, 32 k-points): from 44 s (bands at 26 k-points) to 4.5 min (bands at 320 k-points) on 16 vCPUs (AMD EPYC), summing to 19 min.", "BoltzTraP2, band interpolation and Boltzmann transport (24 atoms, 6 bands, 645 irreducible k-points): 14 s on 4 vCPUs (Intel Xeon).", "Together these used 5.2 vCPU-hours."]}}